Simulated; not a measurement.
{"formula": "Cs4CaNp3O12", "space_group": "Im-3m", "property": "relaxed structure and formation energy", "method": {"name": "r²SCAN+U (U = 1 eV on Np)", "program": "dft", "known_error": "On 18 oxides and halides of Np and Pu in our tests, each left out of the fit of its elements' energies, it missed measured formation enthalpies by 0.04 eV per atom on average, but, partly against estimated enthalpies, it put some halides 0.05 to 0.27 too low."}, "notes": ["A learned potential took the relaxation's first steps, and DFT finished it. No distortion of lower symmetry was looked for, except any that an order of spins or orbitals brings, so the crystal may be unstable against one.", "The values with spin–orbit coupling rest on a further run, with no atom moved and the spins started along c. All the others leave it out.", "The hull is built from a list of measured and predicted phases of these elements, in the same method. Most of those were relaxed by a learned potential and then loosely by DFT, which in a few left the potential's cell as it was.", "The energies of the metals with a U, and of O₂, F₂ and Cl₂, each have a shift that is fitted to measured formation enthalpies.", "A label such as O1 counts that element's sites, in the structure's order.", "The formation energy is relative to bcc Cs, fcc Ca, Np's fitted energy and O₂'s fitted energy.", "Our list of phases has no other structure of this formula, so none was compared.", "The moments on neptunium are the spins alone, without the orbital moment, which opposes the spin and is usually as large or larger. The real moments on neptunium, and their order, may be quite different, or they may vanish.", "Neptunium has no stable isotope, so this crystal is radioactive.", "The formation energy isn't corrected for spin–orbit coupling.", "In our tests on NpO₂ and PuO₂, the gap in r²SCAN+U was 0.9 to 1.4 eV too narrow (against the measured gaps in McCleskey et al., J. Appl. Phys. 113, 013515, 2013).", "With spin–orbit coupling a gap in r²SCAN+U is usually too narrow, so it needn't be nearer the real one than the gap without.", "r²SCAN+U can choose the wrong magnetic order, or give one to a crystal that really has none."], "caution": "Some of these results are doubtful; see the notes after them.", "values": {"formation_energy_eV_per_atom": -2.78, "energy_above_hull_meV_per_atom": 32, "band_gap_eV": 2.17, "density_g_per_cm3": 7.24, "volume_Å3_per_atom": 16.91, "magnetic_order": "antiferromagnetic", "kind_of_order_is_decided_in_this_method": true, "net_moment_μB_per_formula_unit": 0.0, "band_gap_with_spin_orbit_eV": 1.31, "dimensions_of_bonding": 3, "is_polar": false, "nearest_neighbours_Å": {"Np–O": 1.93, "Ca–O": 2.46, "Cs–O": 3.1}, "neighbours": {"Cs": "12 O (6 at 3.10 and 6 at 3.12 Å) [CsO₁₂ cuboctahedron]", "Ca": "6 O at 2.46 Å [CaO₆ octahedron]", "Np": "6 O (2 at 1.93 and 4 at 2.19 Å, the nearest two 180° apart) [NpO₆ octahedron, uneven bonds]", "O1": "2 Np at 2.19 Å (180° apart) and 4 Cs at 3.10 Å", "O2": "1 Np at 1.93 Å, 1 Ca at 2.46 Å and 4 Cs at 3.12 Å"}, "shortest_distances_of_other_pairs_Å": {"Cs–Ca": 3.8, "Cs–Np": 3.8}, "lowest_mixture_of_other_formulas": [{"formula": "Cs2NpO4", "space_group": "I4/mmm", "share_of_atoms": 0.7, "formation_energy_eV_per_atom": -2.649, "structure_is_from": "the Materials Project"}, {"formula": "CaNpO4", "space_group": "P2_1/c", "share_of_atoms": 0.3, "formation_energy_eV_per_atom": -3.193, "structure_is_from": "Alexandria"}], "energy_above_that_mixture_meV_per_atom": 32}, "structure": {"cell": {"a": 8.778}, "sites": [["Cs", "8c", 0.25, 0.25, 0.25], ["Ca", "2a", 0, 0, 0], ["Np", "6b", 0, 0.5, 0.5], ["O", "12d", 0.25, 0, 0.5], ["O", "12e", 0.2806, 0, 0]], "relaxed_in": "r²SCAN+U (U = 1 eV on Np)", "before_relaxation": {"source": "a calculated one from the Alexandria database", "space_group": "Im-3m", "cell": {"a": 8.851}, "sites": [["Cs", "8c", 0.25, 0.25, 0.25], ["Ca", "2a", 0, 0, 0], ["Np", "6b", 0, 0.5, 0.5], ["O", "12d", 0.25, 0, 0.5], ["O", "12e", 0.28, 0, 0]]}}, "notes_on_the_results": {"notes": ["Through its 6 O, Ca shares corners with 6 Np. Through its 6 O, Np shares corners with 2 Ca and 4 Np (Np–O–Np 180°). That count leaves out Cs.", "Occupations of the f shells' natural orbitals, out of 1 for each spin, with U = 1 eV on Np: Np, majority 1.00, 0.48, 0.30 × 2, 0.16 × 2, 0.10 and minority 0.39, 0.21 × 2, 0.14 × 2, 0.10, 0.00. These 5f orbitals are found without spin–orbit coupling, which would mix them, so the real states are combinations of them.", "The electrons with a U may settle in several states, and this is the lowest that a search found in this cell.", "Whether the band gap is direct is left open, since the calculated cell, of 40 atoms, is nearly 8 copies of a smaller one, whose bands it folds together.", "Its band edges weren't searched for again with spin–orbit coupling, so its gap with that may be too wide."]}, "run_times": {"relaxation_and_ground_state": ["The learned potential PET-OMat, first guess at the structure, which DFT may not use (20 atoms): 7 s on 4 vCPUs (Intel Xeon).", "r²SCAN+U single point, 10 runs: from 7 s (20 atoms, 3×3×3 k-mesh, light settings) to 1.7 min (40 atoms, 16 k-points, spin-polarised, light settings) on 4 vCPUs, summing to 8.3 min.", "r²SCAN+U single point, 4 runs (spin-polarised): from 12 s (40 atoms, 3×3×3 k-mesh, light settings) to 63 s (40 atoms, 54 k-points) on 16 vCPUs (Intel Xeon), summing to 1.9 min.", "r²SCAN+U search for the lowest filling of the orbitals, 2 runs (spin-polarised, light settings): 28 s (40 atoms, 4 k-points) and 82 s (20 atoms, 2×2×2 k-mesh) on 4 vCPUs.", "r²SCAN+U relaxation (20 atoms, 3×3×3 k-mesh, spin-polarised, 4 steps): 91 s on 4 vCPUs (Intel Xeon).", "r²SCAN+U single point with band energies, 3 runs (40 atoms, spin-polarised): from 45 s (54 k-points, bands at 3 k-points) to 69 s (3×3×3 k-mesh, bands at 9 k-points) on 16 vCPUs, summing to 2.7 min.", "r²SCAN+U+SOC single point with band energies (40 atoms, 3×3×3 k-mesh, bands at 9 k-points): 6.2 min on 16 vCPUs (AMD EPYC).", "Together these used 3.7 vCPU-hours."]}}